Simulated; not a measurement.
{"formula": "Sc2Pd3Si", "space_group": "P6_3/mmc", "property": "plasma frequency and Fermi velocity", "method": {"name": "r²SCAN", "program": "The DFT code and BoltzTraP2 26.3.1", "known_error": "In our tests on 28 metals, its plasma frequencies missed the measured ones by 13% in the median and were mostly too high, most of all in the magnets Fe and FeSn, at 1.7 and 2.6 times the measured."}, "notes": ["BoltzTraP2 interpolated the bands from 95 irreducible k-points. The sums over the Fermi surface are at 300 K, without spin–orbit coupling. The plasma frequency is Drude's, unscreened. All electrons are taken to have one mean free path λ, which isn't calculated. Correlations that make electrons heavier are left out."], "structure": {"cell": {"a": 5.348, "c": 7.96}, "sites": [["Sc", "4f", "1/3", "2/3", 0.0552], ["Pd", "6h", 0.8324, 0.6648, 0.25], ["Si", "2a", 0, 0, 0]], "relaxed_in": "r²SCAN", "starting_structure": "a calculated one from the Alexandria database"}, "values": {"plasma_frequency_eV": 3.1, "rms_fermi_velocity_1e5_m_per_s": 3.61, "resistivity_times_mean_free_path_1e-16_ohm_m2": 20.4, "lowest_plasma_frequency_eV": 2.39, "highest_plasma_frequency_eV": 4.17, "resistivity_times_mean_free_path_along_best_axis_1e-16_ohm_m2": 13.7, "resistivity_times_mean_free_path_along_worst_axis_1e-16_ohm_m2": 27.0}, "ground_state": {"method": "r²SCAN", "program": "dft", "energy_above_hull_meV_per_atom": 80, "magnetic_order": "none"}, "notes_on_the_results": {"notes": ["The plasma frequency is 2.39 eV in the ab plane and 4.17 along c, with a root mean square of 3.10. On their own k-mesh, these sums have 0.46 states per eV and atom at the Fermi level.", "The resistivity times λ is 27.0 × 10⁻¹⁶ Ω m² in the ab plane and 13.7 along c, with a harmonic mean of 20.4."]}, "run_times": {"this_property": ["r²SCAN single point with band energies (12 atoms, 320 k-points, bands at 48 k-points): 13 s on 4 vCPUs (Intel Xeon).", "r²SCAN single point with band energies, 2 runs (12 atoms, 320 k-points): 7 s (bands at 95 k-points) and 14 s (bands at 320 k-points) on 16 vCPUs (AMD EPYC).", "BoltzTraP2, band interpolation and Boltzmann transport, 2 runs (12 atoms, 7 bands): 3 s (48 irreducible k-points) and 3 s (95 irreducible k-points) on 4 vCPUs (Intel Xeon).", "Together these used 6.9 vCPU-minutes."]}}